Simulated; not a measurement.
{"formula": "LaFe4Si", "space_group": "Cmmm", "property": "relaxed structure and formation energy", "method": {"name": "r²SCAN", "program": "dft", "known_error": "On magnetic metals in our tests, it missed measured formation enthalpies by 0.08 eV per atom and volumes by 2% on average. Its competing phases and elements may have used any of our builds. Put on one zero, their energies agreed within 0.13 meV per atom in nine of ten, but about one magnetic run in fifty ended in another state."}, "notes": ["A learned potential took the relaxation's first steps, and DFT finished it. No distortion of lower symmetry was looked for, except any that an order of spins or orbitals brings, so the crystal may be unstable against one.", "The hull is built from a list of measured and predicted phases of these elements, in the same method. Most of those were relaxed by a learned potential and then loosely by DFT, which in a few left the potential's cell as it was.", "In our tests the cohesive energies of 22 transition metals missed by 0.4 eV per atom on average, and a compound carries its elements' errors in proportion.", "The states at the Fermi level are averaged over about 0.1 eV.", "A label such as Fe1 counts that element's sites, in the structure's order.", "The formation energy is relative to double hcp La, ferromagnetic bcc Fe and diamond Si.", "Our list of phases has no other structure of this formula, so none was compared.", "r²SCAN puts the magnetic metals Cr, Fe and Co too low in energy beside many of their compounds, so one that has been made can seem unstable, most of all where that element is among its competing phases. In our tests, the formation energies of CoSb, Co₂P, Zr₂Co, HfCo₂, FeGe, FeSi and Cr₃Si lay about 0.1 to 0.2 eV per atom above measured ones, but those of Pt's alloys with Cr or Fe (CrPt₃, FePt, FePt₃ and Fe₃Pt) lay about as far below.", "r²SCAN can give a metal moments that are too large, or that the real one lacks, and can choose the wrong order."], "structure": {"cell": {"a": 5.167, "b": 8.967, "c": 4.027}, "sites": [["La", "2a", 0, 0, 0], ["Fe", "4f", 0.25, 0.25, 0.5], ["Fe", "4i", 0, 0.3292, 0], ["Si", "2c", 0.5, 0, 0.5]], "relaxed_in": "r²SCAN", "before_relaxation": {"source": "a guess, made by putting other elements into another crystal's structure, and relaxing or resizing it with learned potentials", "space_group": "Cmmm", "cell": {"a": 5.183, "b": 8.877, "c": 4.033}, "sites": [["La", "2a", 0, 0, 0], ["Fe", "4f", 0.25, 0.25, 0.5], ["Fe", "4i", 0, 0.3328, 0], ["Si", "2c", 0.5, 0, 0.5]]}}, "values": {"formation_energy_eV_per_atom": -0.125, "energy_above_hull_meV_per_atom": 144, "cohesive_energy_eV_per_atom": 4.67, "band_gap_eV": 0.0, "states_at_fermi_level_per_eV_per_atom": 0.57, "unenhanced_sommerfeld_coefficient_mJ_per_K2_per_mol_of_atoms": 1.35, "density_g_per_cm3": 6.95, "volume_Å3_per_atom": 15.55, "magnetic_order": "antiferromagnetic", "kind_of_order_is_decided_in_this_method": true, "net_moment_μB_per_formula_unit": 0.0, "dimensions_of_bonding": 3, "is_polar": false, "nearest_neighbours_Å": {"Fe–Fe": 2.5, "Fe–Si": 2.53, "La–Fe": 2.95}, "neighbours": {"La": "14 Fe (2 at 2.95, 4 at 3.00 and 8 at 3.28 Å), 4 Si at 3.28 Å and 2 La at 4.03 Å", "Fe1": "6 Fe (4 at 2.50 and 2 at 2.58 Å), 2 Si at 2.59 Å and 4 La at 3.28 Å [icosahedron]", "Fe2": "7 Fe (4 at 2.50, 2 at 2.95 and 1 at 3.06 Å), 2 Si at 2.53 Å and 3 La (1 at 2.95 and 2 at 3.00 Å)", "Si": "8 Fe (4 at 2.53 and 4 at 2.59 Å) and 4 La at 3.28 Å [icosahedron]"}, "lowest_mixture_of_other_formulas": [{"formula": "Fe", "share_of_atoms": 0.667}, {"formula": "LaSi", "space_group": "Cmcm", "share_of_atoms": 0.333, "formation_energy_eV_per_atom": -0.809, "structure_is_from": "the Materials Project"}], "energy_above_that_mixture_meV_per_atom": 144}, "notes_on_the_results": {"notes": ["The relaxed crystal is itself among the listed phases, one built by analogy with a form of LaNi₄Si."]}, "run_times": {"relaxation_and_ground_state": ["The learned potential PET-OMat, first guess at the structure, which DFT may not use (6 atoms): 7 s on 4 vCPUs (AMD EPYC).", "r²SCAN single point, 10 runs (6 atoms): from 6 s (96 k-points, spin-polarised) to 32 s (960 k-points, spin-polarised) on 4 vCPUs (AMD EPYC), summing to 2.8 min.", "r²SCAN single point, 12 runs (12 atoms, spin-polarised): from 7 s (288 k-points, light settings) to 16 s (480 k-points) on 16 vCPUs, summing to 2.3 min.", "r²SCAN relaxation, 3 runs (spin-polarised): from 14 s (6 atoms, 420 k-points, 7 steps) to 35 s (12 atoms, 256 k-points, 6 steps) on 16 vCPUs (AMD EPYC), summing to 65 s.", "r²SCAN single point with band energies (12 atoms, 480 k-points, bands at 225 k-points, spin-polarised): 25 s on 16 vCPUs (AMD EPYC).", "Together these used 72 vCPU-minutes."]}}